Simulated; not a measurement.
{"series": "Single impacts of Ar at 50 eV on bare TiN(100), after adding 8.4 Cl per nm², along the normal", "what_changes": "the aim", "about": "These values are gathered from the members' own records, and the series may have further members that aren't given here. A pair of members is compared in the methods that have both. The methods disagree on it if two put it in opposite orders, each by more than any stated margin, and it's otherwise too close to tell if one is within that margin. Signs are counted likewise. A percentage is null where the mean size is within the margin. Agreement between methods doesn't show that they're right.", "quantities": [{"quantity": "the share of its energy that the projectile takes away, in %", "methods_and_checks": ["Each value is from one trajectory of a neutral atom into a slab at rest, by Born–Oppenheimer dynamics in VASP in the functional that is named. It hasn't been checked against measurements. The periodic cells are small, which can change what leaves and the damage. Such cells were tested against much larger ones with Ar, on a learned potential. Where either cell lost an atom off its top, both lost as many in about 70%. The counts of broken bonds differed by 28% of their mean. Bonds are judged by distance."], "members": [{"member": "a point 0.1 Å from the highest atom, which is Cl", "note": "In r²SCAN: The Ar is reflected, and keeps 1.53 eV (3.1% of its energy). Knocked clear, but too slow to get away: Cl. Once relaxed, atoms of the slab that have moved by over 1 Å: 2 Ti and 1 Cl (the deepest began 2.3 Å beneath the host's top), of which 3 took a like atom's place. The furthest move is 3.17 Å. Bonds between its remaining atoms that are broken: 7 Ti–N and 1 Ti–Cl. New ones: 7 Ti–N and 1 Ti–Cl (2.10 to 2.24 Å). Its own record lists a doubt.", "r²SCAN": 3.1}, {"member": "point 1 of an evenly scattered sequence", "note": "In r²SCAN: The Ar is reflected, and keeps 4.75 eV (9.5% of its energy). Nothing else leaves within 307 fs. Once relaxed, atoms of the slab that have moved by over 1 Å: 3 Cl (the deepest began 2.2 Å above the host's top). The furthest move is 2.50 Å. Bonds between its remaining atoms that are broken: 3 Ti–Cl. New ones: 3 Ti–Cl (2.22 to 2.24 Å).", "r²SCAN": 9.5}]}, {"quantity": "the projectile's greatest depth beneath the host's highest atom, in Å", "methods_and_checks": ["Each value is from one trajectory of a neutral atom into a slab at rest, by Born–Oppenheimer dynamics in VASP in the functional that is named. It hasn't been checked against measurements."], "members": [{"member": "a point 0.1 Å from the highest atom, which is Cl", "note": "Its own record lists a doubt.", "r²SCAN": -3.02}, {"member": "point 1 of an evenly scattered sequence", "r²SCAN": -0.01}]}, {"quantity": "the greatest kinetic energy of any of the slab's atoms, in eV", "methods_and_checks": ["Each value is from one trajectory of a neutral atom into a slab at rest, by Born–Oppenheimer dynamics in VASP in the functional that is named. It hasn't been checked against measurements."], "members": [{"member": "a point 0.1 Å from the highest atom, which is Cl", "note": "Its own record lists a doubt.", "r²SCAN": 30.83}, {"member": "point 1 of an evenly scattered sequence", "r²SCAN": 10.49}]}, {"quantity": "the potential energy at the step with the greatest force on the projectile, in eV", "methods_and_checks": ["Single points in VASP on structures from one r²SCAN trajectory for each member, counted from the slab at rest and the projectile far away. All the methods share those structures, and what an impact leaves is partly chance, so their agreement doesn't make a jump between members a trend. No such energy has been checked against a measurement."], "members": [{"member": "a point 0.1 Å from the highest atom, which is Cl", "note": "Its own record lists a doubt.", "r²SCAN": 25.35, "r²SCAN+rVV10": 25.19, "PBEsol": 24.34, "RPBE": 25.59}, {"member": "point 1 of an evenly scattered sequence", "r²SCAN": 21.49, "r²SCAN+rVV10": 21.2, "PBEsol": 19.93, "RPBE": 22.24}], "agreement": {"margin": 0.2, "all methods": {"on_each_member's_sign": {"agree": 2, "disagree": 0}, "on_each_pair's_order": {"agree": 1, "disagree": 0}}, "r²SCAN+rVV10 against r²SCAN": {"on_each_member's_sign": {"agree": 2, "disagree": 0}, "on_each_pair's_order": {"agree": 1, "disagree": 0}, "mean_difference": -0.225, "mean_absolute_difference_as_percent_of_the_mean_size": 1.0, "mean_absolute_difference_in_changes_between_members_as_percent_of_their_mean_size": 3.4}, "PBEsol against r²SCAN": {"on_each_member's_sign": {"agree": 2, "disagree": 0}, "on_each_pair's_order": {"agree": 1, "disagree": 0}, "mean_difference": -1.29, "mean_absolute_difference_as_percent_of_the_mean_size": 5.5, "mean_absolute_difference_in_changes_between_members_as_percent_of_their_mean_size": 14.2}, "RPBE against r²SCAN": {"on_each_member's_sign": {"agree": 2, "disagree": 0}, "on_each_pair's_order": {"agree": 1, "disagree": 0}, "mean_difference": 0.495, "mean_absolute_difference_as_percent_of_the_mean_size": 2.1, "mean_absolute_difference_in_changes_between_members_as_percent_of_their_mean_size": 13.2}}}]}